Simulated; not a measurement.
{"series": "MoCl4* + H* → MoCl3* + HCl* on tetragonal MoSi₂(112)", "what_changes": "the layer that covers the face", "about": "These values are gathered from the members' own records, and the series may have further members that aren't given here. A pair of members is compared in the methods that have both. The methods disagree on it if two put it in opposite orders, each by more than any stated margin, and it's otherwise too close to tell if one is within that margin. Signs are counted likewise. A percentage is null where the mean size is within the margin. Agreement between methods doesn't show that they're right.", "quantities": [{"quantity": "the top above the reactants, in eV", "methods_and_checks": ["Plane-wave PAW DFT. rev-vdW-DF2 made the structures and vibrations, from starts that learned potentials proposed, and r²SCAN+rVV10, optB88-vdW and RPBE are single points on those structures. optB88-vdW is close kin to rev-vdW-DF2, so their agreement shows little. RPBE has no dispersion, so it binds large fragments too weakly, to the slab and to each other. A star marks what is adsorbed. Energies are electronic, with no zero-point energy unless they say so. PET-MAD ran with D3 dispersion. A covered cell keeps its whole layer, and no barrier to getting through that is counted. Against 15 barriers of small molecules on Ru, Rh, Ir and NiAl, derived from measurements (three are those of functionals that match molecular beams, one of them RPBE), the mean absolute error was 0.41 eV (46% of the mean size) in rev-vdW-DF2, 0.50 (55%) in r²SCAN+rVV10, 0.35 (39%) in optB88-vdW and 0.16 (18%) in RPBE. On average rev-vdW-DF2 put the 7 from the gas 0.56 eV (77%) too low, the 5 splittings on the surface 0.29 eV (31%) too low and the 3 recombinations 0.28 eV (22%) too high. In rev-vdW-DF2, 29 differences between them of over 0.2 eV (0.87 on average) were 58% off, and 86% had the right sign. So rev-vdW-DF2 missed our pass mark (0.2 eV and 25%, with differences under 50% off and 85% right in sign). RPBE met it. Trends between faces are barely tested. No measured case had a halogen, a precursor or a large ligand, or was on Mo or a silicide. That check is of clean faces. Among spectators only two values were checked, water's binding among O on Ru and CO's barrier to burning among O on Rh (with 0.44 of a layer, against the measured 0.5), and the mean absolute error was 0.18 eV (20% of the mean size) in rev-vdW-DF2, 0.33 (37%) in r²SCAN+rVV10, 0.18 (21%) in optB88-vdW and 0.27 (30%) in RPBE. These are too few for a pass."], "members": [{"member": "none", "rev-vdW-DF2": 1.43, "r²SCAN+rVV10": 1.63, "optB88-vdW": 1.45, "RPBE": 1.33}, {"member": "H*, 9 in the cell, or 7.3 a nm²", "note": "On the lowest proposed path DFT couldn't converge this step's saddle, so the barrier is only an estimate, which may be too high or too low. Its own record lists doubts. ", "rev-vdW-DF2": 1.58, "r²SCAN+rVV10": 1.87, "optB88-vdW": 1.5, "RPBE": 1.66}], "agreement": {"margin": 0.05, "all methods but RPBE": {"on_each_member's_sign": {"agree": 2, "disagree": 0}, "on_each_pair's_order": {"agree": 0, "disagree": 0, "too_close_to_tell": 1}}, "all methods": {"on_each_member's_sign": {"agree": 2, "disagree": 0}, "on_each_pair's_order": {"agree": 0, "disagree": 0, "too_close_to_tell": 1}}, "r²SCAN+rVV10 against rev-vdW-DF2": {"on_each_member's_sign": {"agree": 2, "disagree": 0}, "on_each_pair's_order": {"agree": 1, "disagree": 0}, "mean_difference": 0.245, "mean_absolute_difference_as_percent_of_the_mean_size": 16.3, "mean_absolute_difference_in_changes_between_members_as_percent_of_their_mean_size": 60.0}, "optB88-vdW against rev-vdW-DF2": {"on_each_member's_sign": {"agree": 2, "disagree": 0}, "on_each_pair's_order": {"agree": 0, "disagree": 0, "too_close_to_tell": 1}, "mean_difference": -0.03, "mean_absolute_difference_as_percent_of_the_mean_size": 3.3, "mean_absolute_difference_in_changes_between_members_as_percent_of_their_mean_size": 66.7}, "RPBE against rev-vdW-DF2": {"on_each_member's_sign": {"agree": 2, "disagree": 0}, "on_each_pair's_order": {"agree": 1, "disagree": 0}, "mean_difference": -0.01, "mean_absolute_difference_as_percent_of_the_mean_size": 6.0, "mean_absolute_difference_in_changes_between_members_as_percent_of_their_mean_size": 120.0}}}]}